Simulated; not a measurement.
{"material": "amorphous In₂O₃ on monolayer MoS₂", "family": "amorphous insulators on monolayer channels", "design": {"channel": "MoS2", "host": "In", "guest": null, "share": 0.1, "nitrogen": 0}, "what": "one periodic stack of amorphous In₂O₃ and monolayer MoS₂, with two interfaces", "formula": "In52Mo12H8O82S24", "method": "A stack is periodic, with one perfect trigonal prismatic sheet of 12 formula units between the two faces of a film of the insulator. The film was melted and quenched alone by the learned potential PET-MAD, with every mass set to 25 u, and four hydrogens on each face, which extra anions balance (two H₂O in an oxide). Restraints kept it within 21 Å, the anions apart, and each hydrogen on an anion near its face. That potential, with D3's dispersion, laid the sheet on the film and set the stack's height. Then r²SCAN+rVV10 relaxed its atoms for up to about eight steps at Γ, and r²SCAN at one other k-point lined up the sheet and the film's middle by the potentials at their atoms. The insulator's edges are medians over 6 cells of the glass alone, which PET-MAD quenched and r²SCAN relaxed. They are from PBE0 with 1/ε∞ of exact exchange, in one snapshot of PET-MAD's zero-point and 300 K vibrations. The sheet is cut from the 2H crystal, as r²SCAN+rVV10 relaxes that. Its edges are the free sheet's in HSE06, each moved as spin–orbit coupling moves r²SCAN's. The code is our DFT code, but for the crystal, the spin–orbit shifts and the glass's ε∞, which are VASP's.", "check_against_measurements": {"summary": "This method failed its check, against 20 barriers for holes by photoemission on MoS₂ and WS₂ of one or more layers. A change of insulator was 1.31 eV off (root mean square), where 0.5 was allowed and predicting no change gives 1.28. The values were 1.0 eV off, and the worst, one each of TiO₂ and ZnO, 2.5 eV. Three changes of channel on silica were 0.95 eV off, against 0.57. Six conduction edges by internal photoemission were from 0.4 eV too low to 1.4 eV too high. These figures are from before hydrogen was tethered to the anions in the melt. The channel's gap, which the barrier for electrons subtracts, is unchecked, as are the density, the permittivity and the bonds.", "properties": {}}, "caveats": ["The barriers rest on the dipoles of the film's faces, which the potential and the assumed amount of hydrogen set, and the standard errors leave that out. The potential feels no long-range field, and nothing keeps a film unpolarised. So a stack's barriers are for the film's middle, between faces whose own can differ by 2 eV. An insulator that is grown on a sheet may meet it quite differently, and its screening of the sheet's gap isn't included.", "A stack has a gap if r²SCAN gives it over 0.3 eV at its one k-point. The others are averaged in, and the mean is unsound if they are the majority.", "By our own rule, a cell is partly crystallised if its cations' strongest Bragg peak is over half a perfect crystal's. Glassy ones have 0.15 to 0.4 of it, and some lie between.", "The hybrid's gaps of these glasses can miss those of real films by about 2 eV either way. Silica's is 9.9 eV against a measured 8.9 (Afanas'ev and Stesmans, 2000).", "The quick quench leaves defects in some films, such as molecules of water, or silicon with under four anions."], "this_stack": {"electron_barrier_ev": -0.228, "hole_barrier_ev": 0.493, "r2scan_gap_at_one_k_point_ev": 1.649}, "mean_of_all_stacks": {"electron_barrier_ev": -0.743, "hole_barrier_ev": 1.008, "percent_with_a_gap": 100.0}, "partly_crystallised": false, "strongest_bragg_peak_of_the_cations": 0.441, "closest_pair_across_without_hydrogen": {"atoms": "S–O", "angstrom": 2.74}, "hydrogens_on_no_anion": 0, "oxygens_with_two_or_more_hydrogens": 0, "quench_ps": 15.0, "structure_from_learned_potential": {"lattice_angstrom": [[11.0, 0.0, 0.0], [-5.5, 9.526, 0.0], [0.0, 0.0, 26.362]], "sites_fractional": [["Mo", 0.155, 0.6888, 0.06], ["S", 0.823, 0.3548, 0.0017], ["S", 0.8205, 0.353, 0.1195], ["Mo", 0.3223, 0.0212, 0.0594], ["S", 0.9864, 0.6876, 0.0021], ["S", 0.9889, 0.6878, 0.1198], ["Mo", 0.1553, 0.1871, 0.0607], ["S", 0.8225, 0.8542, 0.0013], ["S", 0.8206, 0.853, 0.1197], ["Mo", 0.324, 0.5207, 0.0603], ["S", 0.9887, 0.187, 0.0016], ["S", 0.9874, 0.1861, 0.1197], ["Mo", 0.4869, 0.852, 0.0596], ["S", 0.1554, 0.5202, 0.0016], ["S", 0.1571, 0.5228, 0.1182], ["Mo", 0.4878, 0.3526, 0.0605], ["S", 0.1544, 0.0208, 0.0014], ["S", 0.157, 0.0209, 0.1193], ["Mo", 0.6558, 0.6873, 0.0599], ["S", 0.3213, 0.3538, 0.0018], ["S", 0.3223, 0.3543, 0.1199], ["Mo", 0.822, 0.0196, 0.0606], ["S", 0.4888, 0.686, 0.0005], ["S", 0.4914, 0.6881, 0.1184], ["Mo", 0.6544, 0.1872, 0.06], ["S", 0.3204, 0.8535, 0.0004], ["S", 0.3221, 0.8559, 0.1184], ["Mo", 0.8214, 0.5209, 0.061], ["S", 0.4892, 0.1875, 0.0007], ["S", 0.488, 0.186, 0.1191], ["Mo", 0.9879, 0.854, 0.0608], ["S", 0.6544, 0.5201, 0.0022], ["S", 0.6542, 0.5206, 0.1196], ["Mo", 0.9882, 0.353, 0.0606], ["S", 0.655, 0.0193, 0.0022], ["S", 0.6529, 0.0199, 0.1185], ["O", 0.1646, 0.8441, 0.3327], ["O", 0.5466, 0.7577, 0.7735], ["In", 0.347, 0.0047, 0.5511], ["O", 0.7211, 0.1397, 0.8929], ["In", 0.212, 0.4703, 0.6467], ["O", 0.641, 0.2557, 0.7056], ["In", 0.0697, 0.5824, 0.7476], ["In", 0.8344, 0.389, 0.649], ["O", 0.356, 0.5459, 0.4983], ["O", 0.807, 0.5535, 0.6656], ["In", 0.3577, 0.0481, 0.335], ["O", 0.5906, 0.5184, 0.7324], ["O", 0.6876, 0.0882, 0.7889], ["In", 0.2339, 0.5193, 0.2316], ["In", 0.5851, 0.7983, 0.6241], ["O", 0.5747, 0.7478, 0.3033], ["O", 0.3942, 0.9173, 0.7091], ["O", 0.5687, 0.2661, 0.8082], ["O", 0.3308, 0.9871, 0.8427], ["O", 0.2643, 0.3761, 0.384], ["O", 0.8989, 0.4959, 0.3576], ["O", 0.7095, 0.3657, 0.4549], ["O", 0.086, 0.1765, 0.8419], ["O", 0.9886, 0.339, 0.6235], ["O", 0.7003, 0.9727, 0.2289], ["In", 0.6031, 0.5178, 0.6486], ["In", 0.2094, 0.1326, 0.4525], ["O", 0.4468, 0.3164, 0.6624], ["In", 0.9285, 0.7773, 0.6671], ["In", 0.5335, 0.7336, 0.4737], ["O", 0.345, 0.2646, 0.8976], ["O", 0.163, 0.2788, 0.689], ["O", 0.9786, 0.3272, 0.4114], ["O", 0.6219, 0.8198, 0.5435], ["O", 0.3002, 0.404, 0.2718], ["O", 0.1067, 0.2434, 0.4825], ["O", 0.8951, 0.8439, 0.5143], ["In", 0.5821, 0.8855, 0.3755], ["O", 0.0342, 0.0071, 0.6495], ["O", 0.8661, 0.5437, 0.7937], ["In", 0.7432, 0.6555, 0.5435], ["In", 0.0162, 0.9725, 0.5693], ["In", 0.5099, 0.3897, 0.8524], ["O", 0.84, 0.8145, 0.7325], ["In", 0.7195, 0.6743, 0.2972], ["O", 0.2201, 0.3254, 0.5893], ["In", 0.5514, 0.0735, 0.6628], ["O", 0.693, 0.225, 0.6014], ["In", 0.8776, 0.1401, 0.839], ["O", 0.733, 0.895, 0.4332], ["In", 0.5728, 0.4304, 0.4182], ["O", 0.7073, 0.4271, 0.895], ["In", 0.5439, 0.0647, 0.8444], ["O", 0.264, 0.1065, 0.7395], ["O", 0.0798, 0.6391, 0.9099], ["O", 0.258, 0.6205, 0.3016], ["O", 0.4648, 0.676, 0.3997], ["O", 0.8883, 0.8769, 0.2657], ["O", 0.3378, 0.0409, 0.6278], ["O", 0.7364, 0.2622, 0.281], ["In", 0.5536, 0.1272, 0.4347], ["O", 0.6623, 0.6164, 0.466], ["In", 0.475, 0.8336, 0.2599], ["In", 0.2563, 0.7814, 0.8744], ["O", 0.5374, 0.1232, 0.5152], ["In", 0.9344, 0.4953, 0.4419], ["In", 0.8392, 0.1828, 0.2425], ["O", 0.2138, 0.0851, 0.5326], ["O", 0.8175, 0.1836, 0.5023], ["O", 0.9314, 0.3927, 0.7176], ["In", 0.421, 0.5655, 0.7409], ["O", 0.4684, 0.9008, 0.4418], ["In", 0.862, 0.7942, 0.4375], ["O", 0.1837, 0.6323, 0.6162], ["In", 0.914, 0.5034, 0.8681], ["In", 0.6815, 0.0384, 0.5524], ["In", 0.4758, 0.2885, 0.7386], ["O", 0.4703, 0.8504, 0.8815], ["O", 0.5656, 0.493, 0.3443], ["O", 0.0143, 0.3798, 0.2186], ["In", 0.3685, 0.3842, 0.5329], ["In", 0.7383, 0.9344, 0.7503], ["O", 0.0207, 0.0223, 0.41], ["In", 0.1531, 0.2585, 0.3231], ["In", 0.0232, 0.9208, 0.3352], ["O", 0.0603, 0.8046, 0.6011], ["In", 0.2468, 0.1699, 0.6479], ["O", 0.8458, 0.5323, 0.5532], ["O", 0.7048, 0.5256, 0.2496], ["O", 0.4535, 0.599, 0.6559], ["O", 0.9478, 0.1922, 0.3079], ["O", 0.5686, 0.4501, 0.5658], ["O", 0.4997, 0.9289, 0.6025], ["In", 0.2567, 0.9204, 0.7639], ["O", 0.7389, 0.7307, 0.6192], ["O", 0.9252, 0.3477, 0.8287], ["In", 0.7569, 0.6474, 0.7796], ["O", 0.7124, 0.1077, 0.3926], ["O", 0.7901, 0.9238, 0.8337], ["O", 0.8455, 0.7519, 0.3602], ["In", 0.2423, 0.8215, 0.65], ["O", 0.9364, 0.1239, 0.7488], ["O", 0.1704, 0.6166, 0.4126], ["In", 0.9396, 0.1412, 0.6642], ["O", 0.1827, 0.7261, 0.8019], ["In", 0.0677, 0.6447, 0.5531], ["In", 0.1051, 0.6378, 0.34], ["O", 0.1971, 0.1019, 0.3147], ["O", 0.2477, 0.8094, 0.5209], ["O", 0.6274, 0.6065, 0.8458], ["O", 0.8958, 0.079, 0.5829], ["In", 0.4037, 0.551, 0.337], ["O", 0.7082, 0.9869, 0.6743], ["O", 0.3608, 0.3759, 0.7863], ["O", 0.0508, 0.4757, 0.5066], ["In", 0.1528, 0.2112, 0.7654], ["In", 0.7707, 0.3066, 0.7706], ["O", 0.0939, 0.7699, 0.7105], ["O", 0.4774, 0.9466, 0.3207], ["O", 0.235, 0.555, 0.7213], ["O", 0.538, 0.2381, 0.3685], ["O", 0.4357, 0.1678, 0.2641], ["In", 0.8887, 0.1145, 0.4397], ["In", 0.0119, 0.2858, 0.547], ["O", 0.3628, 0.7118, 0.2014], ["O", 0.0041, 0.7121, 0.4493], ["In", 0.8403, 0.2839, 0.3495], ["In", 0.6741, 0.3351, 0.5362], ["In", 0.5896, 0.7736, 0.8513], ["O", 0.4116, 0.3026, 0.4681], ["In", 0.6081, 0.3518, 0.294], ["In", 0.2398, 0.8159, 0.4429], ["O", 0.3106, 0.0261, 0.4195], ["In", 0.1925, 0.4511, 0.4449], ["H", 0.931, 0.8651, 0.2356], ["H", 0.3597, 0.1838, 0.2551], ["H", 0.9801, 0.4205, 0.1939], ["H", 0.7521, 0.9269, 0.2408], ["H", 0.7089, 0.4733, 0.9264], ["H", 0.3218, 0.1685, 0.8908], ["H", 0.6958, 0.0803, 0.9226], ["H", 0.1619, 0.2257, 0.8663]]}, "structure_after_r2scan": {"lattice_angstrom": [[11.0, 0.0, 0.0], [-5.5, 9.526, 0.0], [0.0, 0.0, 26.362]], "sites_fractional": [["Mo", 0.1953, 0.7381, 0.0619], ["S", 0.8624, 0.4056, 0.0013], ["S", 0.8623, 0.4054, 0.1197], ["Mo", 0.3628, 0.0716, 0.0617], ["S", 0.03, 0.7407, 0.0029], ["S", 0.0286, 0.7373, 0.1214], ["Mo", 0.1963, 0.2381, 0.0613], ["S", 0.8635, 0.9052, 0.0026], ["S", 0.862, 0.9048, 0.1216], ["Mo", 0.3634, 0.5715, 0.0617], ["S", 0.0287, 0.2363, 0.0017], ["S", 0.0295, 0.238, 0.1203], ["Mo", 0.5279, 0.9033, 0.0624], ["S", 0.1971, 0.5724, 0.0022], ["S", 0.1936, 0.5683, 0.1196], ["Mo", 0.5287, 0.4044, 0.0615], ["S", 0.1955, 0.0706, 0.0026], ["S", 0.1971, 0.0727, 0.1212], ["Mo", 0.6961, 0.7389, 0.0617], ["S", 0.3627, 0.4052, 0.0021], ["S", 0.3625, 0.4047, 0.121], ["Mo", 0.863, 0.0711, 0.0619], ["S", 0.5294, 0.7385, 0.0023], ["S", 0.5298, 0.7374, 0.1211], ["Mo", 0.6951, 0.2394, 0.061], ["S", 0.3619, 0.904, 0.0025], ["S", 0.3617, 0.9042, 0.1213], ["Mo", 0.863, 0.5725, 0.0612], ["S", 0.5281, 0.2377, 0.0019], ["S", 0.5294, 0.2387, 0.1209], ["Mo", 0.0294, 0.9051, 0.0625], ["S", 0.6955, 0.5726, 0.0027], ["S", 0.6959, 0.5714, 0.1208], ["Mo", 0.0282, 0.4037, 0.0605], ["S", 0.6947, 0.0695, 0.0041], ["S", 0.6964, 0.0745, 0.1208], ["O", 0.1555, 0.8326, 0.3307], ["O", 0.5356, 0.7423, 0.7723], ["In", 0.338, 0.9912, 0.5506], ["O", 0.7058, 0.1275, 0.8909], ["In", 0.2008, 0.4551, 0.6464], ["O", 0.6288, 0.2407, 0.7056], ["In", 0.0578, 0.5671, 0.7475], ["In", 0.8228, 0.3728, 0.6493], ["O", 0.3479, 0.5302, 0.498], ["O", 0.7959, 0.5384, 0.6637], ["In", 0.3488, 0.0355, 0.3348], ["O", 0.5793, 0.5034, 0.7321], ["O", 0.674, 0.0726, 0.788], ["In", 0.2242, 0.5137, 0.2322], ["In", 0.575, 0.784, 0.6235], ["O", 0.5669, 0.7369, 0.3029], ["O", 0.3826, 0.9047, 0.7089], ["O", 0.5581, 0.2527, 0.809], ["O", 0.3149, 0.9735, 0.8425], ["O", 0.2576, 0.3636, 0.3833], ["O", 0.889, 0.4823, 0.3581], ["O", 0.7001, 0.3517, 0.4543], ["O", 0.0724, 0.1621, 0.8416], ["O", 0.9774, 0.3241, 0.6235], ["O", 0.695, 0.9642, 0.2279], ["In", 0.5912, 0.5023, 0.6481], ["In", 0.2012, 0.1194, 0.4513], ["O", 0.4354, 0.3014, 0.6627], ["In", 0.9164, 0.7622, 0.6667], ["In", 0.5262, 0.7171, 0.4731], ["O", 0.3336, 0.242, 0.8986], ["O", 0.1519, 0.264, 0.6889], ["O", 0.9722, 0.3135, 0.4103], ["O", 0.6119, 0.8047, 0.5431], ["O", 0.2898, 0.3939, 0.27], ["O", 0.0996, 0.2307, 0.4826], ["O", 0.8867, 0.8294, 0.514], ["In", 0.5738, 0.873, 0.376], ["O", 0.0226, 0.9923, 0.6492], ["O", 0.8532, 0.5295, 0.7939], ["In", 0.7321, 0.6417, 0.543], ["In", 0.0073, 0.9594, 0.5686], ["In", 0.4955, 0.3741, 0.8531], ["O", 0.827, 0.7987, 0.7322], ["In", 0.7112, 0.6625, 0.2967], ["O", 0.2085, 0.3096, 0.5894], ["In", 0.5398, 0.0596, 0.6619], ["O", 0.6824, 0.2109, 0.6009], ["In", 0.8637, 0.1249, 0.8374], ["O", 0.7254, 0.8815, 0.4334], ["In", 0.564, 0.417, 0.4172], ["O", 0.6953, 0.4221, 0.8978], ["In", 0.5282, 0.0489, 0.843], ["O", 0.2519, 0.0922, 0.7392], ["O", 0.064, 0.6268, 0.91], ["O", 0.2475, 0.6075, 0.3029], ["O", 0.455, 0.663, 0.3994], ["O", 0.8799, 0.8654, 0.2647], ["O", 0.328, 0.0274, 0.6273], ["O", 0.7334, 0.2562, 0.2793], ["In", 0.5466, 0.115, 0.4342], ["O", 0.6539, 0.6026, 0.4652], ["In", 0.4727, 0.8282, 0.2597], ["In", 0.2399, 0.768, 0.8739], ["O", 0.5281, 0.1102, 0.5148], ["In", 0.9253, 0.482, 0.4421], ["In", 0.8342, 0.1748, 0.2406], ["O", 0.2061, 0.0737, 0.5322], ["O", 0.8081, 0.1699, 0.5013], ["O", 0.9193, 0.3773, 0.7179], ["In", 0.4093, 0.5495, 0.74], ["O", 0.4611, 0.8892, 0.4423], ["In", 0.855, 0.7814, 0.4369], ["O", 0.1718, 0.6171, 0.6165], ["In", 0.8981, 0.4868, 0.8685], ["In", 0.6712, 0.0237, 0.5511], ["In", 0.4646, 0.2737, 0.739], ["O", 0.4538, 0.8347, 0.8798], ["O", 0.5567, 0.4806, 0.343], ["O", 0.003, 0.3798, 0.2181], ["In", 0.3551, 0.3648, 0.5324], ["In", 0.7267, 0.9199, 0.7496], ["O", 0.0128, 0.0106, 0.4091], ["In", 0.145, 0.2478, 0.3222], ["In", 0.0151, 0.9101, 0.3341], ["O", 0.0503, 0.7908, 0.601], ["In", 0.2356, 0.1546, 0.6479], ["O", 0.836, 0.5201, 0.5505], ["O", 0.6995, 0.514, 0.249], ["O", 0.442, 0.5844, 0.6552], ["O", 0.9399, 0.1809, 0.3061], ["O", 0.5572, 0.4347, 0.5654], ["O", 0.4895, 0.9143, 0.6018], ["In", 0.2429, 0.9052, 0.7632], ["O", 0.7274, 0.7157, 0.619], ["O", 0.9136, 0.334, 0.8289], ["In", 0.7431, 0.6332, 0.7803], ["O", 0.705, 0.095, 0.3918], ["O", 0.7761, 0.908, 0.8336], ["O", 0.8382, 0.7403, 0.3594], ["In", 0.2305, 0.8074, 0.6498], ["O", 0.9246, 0.1096, 0.7488], ["O", 0.1619, 0.6035, 0.4127], ["In", 0.9284, 0.1259, 0.6636], ["O", 0.1737, 0.7113, 0.8012], ["In", 0.0572, 0.6304, 0.5531], ["In", 0.0951, 0.6269, 0.3408], ["O", 0.1904, 0.0917, 0.3145], ["O", 0.2369, 0.7954, 0.5209], ["O", 0.6114, 0.5913, 0.8464], ["O", 0.8849, 0.0643, 0.5819], ["In", 0.3951, 0.5398, 0.3362], ["O", 0.6978, 0.9729, 0.6735], ["O", 0.3492, 0.361, 0.7869], ["O", 0.0416, 0.462, 0.5066], ["In", 0.1415, 0.1977, 0.7651], ["In", 0.7581, 0.2926, 0.7707], ["O", 0.0814, 0.7546, 0.7103], ["O", 0.4696, 0.9351, 0.3215], ["O", 0.2228, 0.5387, 0.7213], ["O", 0.5305, 0.2259, 0.3679], ["O", 0.4282, 0.1543, 0.2634], ["In", 0.8803, 0.1013, 0.4388], ["In", 0.0015, 0.2715, 0.5466], ["O", 0.3546, 0.7067, 0.2022], ["O", 0.9971, 0.7004, 0.4477], ["In", 0.8322, 0.2713, 0.3489], ["In", 0.6639, 0.3218, 0.5358], ["In", 0.5743, 0.759, 0.8501], ["O", 0.403, 0.2887, 0.4671], ["In", 0.6001, 0.3393, 0.2935], ["In", 0.233, 0.803, 0.4429], ["O", 0.3021, 0.0127, 0.4188], ["In", 0.1845, 0.438, 0.4443], ["H", 0.9219, 0.8535, 0.2343], ["H", 0.351, 0.1687, 0.2544], ["H", 0.9555, 0.4336, 0.214], ["H", 0.7459, 0.9175, 0.2402], ["H", 0.7054, 0.4947, 0.9211], ["H", 0.3083, 0.1481, 0.8872], ["H", 0.6843, 0.0768, 0.9226], ["H", 0.1469, 0.2076, 0.8666]]}, "definitions": "The barrier for holes is the channel's valence edge less the insulator's, and that for electrons is the insulator's conduction edge less the channel's. By our own rule, the glass's valence edge passes over one filled level for every 20 anions, which in oxides usually puts it 0.2 to 0.7 eV under the highest, and with nitrogen can put it further. Its conduction edge passes over up to as many empty levels that are spread over fewer than ten atoms.", "run_times": ["r²SCAN and HSE06 on the channel in our DFT code, 2 runs (3 to 12 atoms): 8 to 30 s each on 16 vCPUs (AMD EPYC, Intel Xeon).", "melt, quench and vibrations of the glass with PET-MAD, 6 runs (115 atoms): 1,498 to 3,510 s each on 4 vCPUs (AMD EPYC, Intel Xeon).", "r²SCAN relaxation of the glass in our DFT code, 6 runs (115 atoms): 99 to 531 s each on 16 vCPUs (AMD EPYC, Intel Xeon).", "levels of the glass in our DFT code, once with HSE06 and twice with dielectric-dependent PBE0, 6 runs (115 atoms): 359 to 813 s each on 16 vCPUs (AMD EPYC, Intel Xeon).", "melt and quench of the film with PET-MAD, 16 runs (142 atoms): 1,908 to 4,315 s each on 4 vCPUs (AMD EPYC).", "relaxation of the sheet on the film with PET-MAD and D3, 16 runs (178 atoms): 395 to 1,092 s each on 4 vCPUs (AMD EPYC).", "r²SCAN+rVV10 relaxation of the stack in our DFT code, 16 runs (178 atoms): 59 to 210 s each on 16 vCPUs (AMD EPYC, Intel Xeon)."]}